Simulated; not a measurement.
{"formula": "BaTa2O6", "space_group": "Pmma", "property": "surface energy and band edges", "of": {"face": "(2 0 1)", "terminations": ["O, with Ba at 0.28 Å and TaO at 1.04 Å beneath it as cut", "O, with O at 0.63 Å and TaO at 1.03 Å beneath it as cut"]}, "method": {"name": "r²SCAN on a slab", "program": "dft"}, "notes": ["The cut isn't flat, but goes round some atoms.", "The slab's two sides differ, so its energy and stress are their means, and any pair of numbers is in the order of the terminations.", "The slab is bare and stoichiometric. A learned potential (PET-OMat) chose its cut.", "The values leave out spin–orbit coupling.", "The remaining notes are on the crystal's structure and ground state.", "In a wide-gap oxide of Ti, V, Nb, Ta, Mo or W, the gap in r²SCAN is typically 0 to 15% below the measured edge of absorption, by our tests."], "caution": "Some of these results are doubtful; see the notes after them.", "values": {"mean_surface_energy_J_per_m2": null, "ionisation_energy_eV": null, "electron_affinity_eV": null}, "structure": {"cell": {"a": 10.467, "b": 3.922, "c": 6.194}, "sites": [["Ba", "2e", 0.25, 0, 0.1848], ["Ta", "4j", 0.0759, 0.5, 0.7151], ["O", "2b", 0, 0.5, 0], ["O", "2f", 0.25, 0.5, 0.8377], ["O", "4i", 0.0815, 0, 0.7205], ["O", "4j", 0.1083, 0.5, 0.3975]], "relaxed_in": "r²SCAN", "starting_structure": "a calculated one from the Open Quantum Materials Database", "slab": {"atoms": 90, "thickness_A": 20.0, "surface_cell": {"a": 3.92, "b": 16.22, "gamma": 90.0}}}, "ground_state": {"method": "r²SCAN", "program": "dft", "energy_above_hull_meV_per_atom": 24, "magnetic_order": "none"}, "notes_on_the_results": {"notes": ["As cut, the slab has an electric field inside, from a polar cut or from charge that passes between its sides, and it wasn't relaxed. Another termination of this face needn't have one. Such a field tilts a slab's levels, and makes its energy depend on its thickness. So its figures are unreliable, and none is given as a value.", "The cut breaks 6.3 Ba–O (2.79 to 2.91 Å) and 6.3 Ta–O (1.94 to 2.05 Å) bonds per nm², besides 15.7 Ba–O (3.37 to 3.52 Å) contacts, for the two new faces together.", "The remaining notes are on the crystal's structure and ground state.", "The crystal lies 24 meV per atom above another structure of this formula, one built by analogy with a form of BaNb₂O₆, in space group Pbam."], "on_the_method": {"known_error": "None applies, since it gives no value."}}, "run_times": {"this_property": ["The learned potential PET-OMat, first guess at the structure, which DFT may not use (18 atoms): 9 s on 4 vCPUs (Intel Xeon).", "The learned potential PET-OMat, screening and relaxations of candidate slabs, 3 runs (at most 128 atoms): from 3.6 min (1 face) to 13 min (12 faces) on 16 vCPUs, summing to 21 min.", "r²SCAN relaxation in a fixed cell, 8 runs (cell with vacuum): from 24 s (36 atoms, 10 k-points, 7 steps) to 1.9 min (180 atoms, 3 k-points, 9 steps) on 16 vCPUs (AMD EPYC), summing to 6.9 min.", "r²SCAN single point, 12 runs: from 18 s (72 atoms, 4 k-points, cell with vacuum) to 4.1 min (90 atoms, 56 k-points, cell with vacuum) on 16 vCPUs, summing to 12 min.", "r²SCAN single point, 8 runs: from 16 s (18 atoms, 48 k-points) to 60 s (36 atoms, 12 k-points, cell with vacuum) on 4 vCPUs, summing to 3.7 min.", "r²SCAN single point with band energies, 4 runs (cell with vacuum): from 36 s (54 atoms, 12 k-points, bands at 21 k-points) to 3.2 min (180 atoms, 6 k-points, bands at 14 k-points) on 16 vCPUs (AMD EPYC), summing to 6.1 min.", "r²SCAN single point with band energies, 2 runs (18 atoms, 30 k-points, bands at 1 k-point): 8 s each on 4 vCPUs (AMD EPYC).", "HSE06 single point with band energies (18 atoms, 30 k-points, bands at 4 k-points): 19 s on 16 vCPUs (AMD EPYC).", "HSE06 single point, 4 runs (cell with vacuum): from 27 s (36 atoms, 4 k-points) to 2.0 min (108 atoms, 2 k-points) on 16 vCPUs (AMD EPYC), summing to 5.5 min.", "Together these used 14 vCPU-hours.", "These runs were for 5 cuts of its faces together."]}}